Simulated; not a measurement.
{"formula": "AgCuIn2Se4", "space_group": "I-4", "property": "refractive index and optical absorption", "method": {"name": "r²SCAN+rVV10 by independent particles, moved to HSE06's gap, without excitons, local fields, phonons or spin–orbit coupling", "program": "dft"}, "notes": ["The remaining notes are on the crystal's structure and ground state.", "r²SCAN+rVV10 puts Cu's and Ag's filled d levels too high, so such a compound's gap is typically 0.6 to 1.1 eV too narrow, and can close."], "caution": "Some of these results are doubtful; see the notes after them.", "structure": {"cell": {"a": 5.914, "c": 11.824}, "sites": [["Ag", "2a", 0, 0, 0], ["Cu", "2c", 0, 0.5, 0.25], ["In", "2b", 0, 0, 0.5], ["In", "2d", 0, 0.5, 0.75], ["Se", "8g", 0.234, 0.2628, 0.3678]], "relaxed_in": "r²SCAN+rVV10", "starting_structure": "a calculated one from the Materials Project"}, "values": {"refractive_index_at_589_nm": null, "onset_of_direct_absorption_at_1_per_μm_eV": null}, "ground_state": {"method": "r²SCAN+rVV10", "program": "dft", "energy_above_hull_meV_per_atom": 4, "magnetic_order": "none"}, "notes_on_the_results": {"notes": ["The unshifted direct gap is under 0.15 eV. The dipoles grow as one over that gap, and a shift doesn't shrink them, so the absorption near the edge can be far too high. So none of the figures in these notes is given as a value.", "Optical spectrum by independent particles, in the DFT code with r²SCAN+rVV10, without excitons, local fields, phonons or spin–orbit coupling. Every transition is moved up by 0.71 eV, which makes the least direct gap 0.82 eV, as in HSE06. That is also its band gap.", "The transition across r²SCAN+rVV10's least direct gap, at Γ, is allowed: its Kane energy 2|p|²/m is 1.9 eV, as a mean over polarisations (0.00 across c and 5.7 along c). Another strong one lies only 0.06 eV higher, and isn't counted.", "Averaged over polarisations, absorption reaches 1 per μm (10⁴ cm⁻¹) at 0.86 eV, which is 0.03 eV above the band gap of 0.82 eV, and 10 per μm at 2.08 eV. At 589 nm (2.10 eV) it is 10 per μm.", "The polarisations' onsets lie close together: their spread, from where one reaches 1 per μm to where all do, is 0.06 eV.", "Up to 8 eV, the mean ε₂ has peaks of 7.2 at 2.8 eV and 8.7 at 6.6 eV.", "With the ions held, the mean permittivity is 8.75 in the static limit, for a long-wave index of 2.96 and a birefringence of 0.015. At 589 nm the mean refractive index is 3.04 (3.07 across c and 2.98 along c), with a birefringence of 0.085. That photon's energy lies above the direct gap, so the index there is the real part of a complex one, and can change fast with the wavelength. The mean index rises by 0.2537 from 656 to 486 nm, for an Abbe number of 8.0, which doesn't count, since the crystal absorbs at or near those wavelengths.", "Sunlight (AM1.5G) offers 53.2 mA/cm² above the band gap of 0.82 eV, of which a film 500 nm thick on a mirror, with no reflection at its front, absorbs 52.3. With only the radiative loss of a perfect absorber with that gap, the film's efficiency would be 25.9%.", "The shift exceeds the gap that it corrects, so the strength of the absorption near the edge is uncertain."], "on_the_method": {"known_error": "Our tests don't cover a spectrum that fails its checks."}}, "run_times": {"this_property": ["HSE06 single point, 2 runs (8 atoms, 75 k-points): 58 to 81 s each on 16 vCPUs.", "HSE06 single point with band energies (8 atoms, 75 k-points, bands at 3 k-points): 1.7 min on 16 vCPUs (AMD EPYC).", "r²SCAN+rVV10 single point with independent-particle optics, 2 runs (8 atoms, 144 k-points): 50 s (1 k-point for the optics, 11 empty bands) and 18 min (38 empty bands) on 4 vCPUs.", "Together these used 2.3 vCPU-hours."]}}